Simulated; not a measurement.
{"film": "amorphous In–Ga–Zn oxide (In:Ga:Zn = 4:1:1)", "defect": "one H in an oxygen vacancy", "method": "Plane-wave PAW DFT in VASP 6.6.1, with the potentials In_d, Ga_d_GW, Zn, O and H, at 450 eV, in a periodic amorphous cell of about 72 metal atoms, made self-consistent at the one k-point (¼, ¼, ¼). Each run begins with a rough one in PBEsol, which in a charged cell gives a BRMIX warning, as it starts from neutral atoms. Every run is a single point at a structure that r²SCAN relaxed in our DFT code, in a cell that a learned potential had quenched. A defect's structure is a minimum from a search about one site. It needn't be the lowest there, nor its charge the stable one. The cell has one defect for about 100 O, and a uniform background cancels any charge. Its O are matched to the perfect film's by the least movement, which also names any vacant site, and a distance from the defect is from the nearest of that site and its H. r²SCAN and LAK are meta-GGAs, and HSE06 is a screened hybrid. A quadrupole coupling, as NMR sees it, is C_Q = eQV_zz/h, where V_zz is the largest principal value in size of the electric field gradient at the nucleus, with the atoms at rest and no spin. η is that tensor's asymmetry, from 0 to 1, and near 1 the sign of C_Q means little. Q is 2.85783 for ²H, −25.58 for ¹⁷O, 772 for ¹¹⁵In, 107 for ⁷¹Ga and 122 for ⁶⁷Zn, in mb (Pyykkö, Mol. Phys. 116, 1328, 2018), the last good to 8%. The cores are frozen, so their polarisation is left out. The atoms described are any H, any hydroxyl's O, the nearest metal to any H on metal and, where electrons are trapped, the nearby metal or pair of metals whose spheres gain most s electrons in r²SCAN. Beside an H, those must also match the metals that hold the electrons in our DFT code. If that leaves no O or no metal, the most changed one is added, which is that within 4 Å whose 1s level the defect moves most, up or down. In, Ga and Zn count as bonded to O within 2.65, 2.35 and 2.5 Å, and to H within 2.45, 2.2 and 2.25, and H to O within 1.3.", "film's_making": "The film is modelled by 7 cubic, periodic and stoichiometric cells of 174 atoms, with no surface and no hydrogen of their own. A learned potential cooled each from a melt, at 10 K/ps from 1,900 to 700 K, at no pressure. 1 more of this film's cells was dropped for beginning to crystallise. r²SCAN relaxed the cells to zero pressure, though a cube keeps a shear stress of about 1 GPa, and aged them: it put a vacancy (neutral, and +2) or a proton at each O, or a hydride beside each metal atom, relaxed, undid that and relaxed again, and kept any form that was over 0.04 eV lower with no O–O or metal–metal bond. A wider search can still find lower ones. A sputtered or ALD film isn't made so, and its structure may differ.", "known_errors": "Against PySCF's r²SCAN with all electrons in 11 small molecules, the gradients at In, Ga and Zn were on average 10 to 12% too small with the usual potentials, and 2 to 4% with semicore ones, which free the next s and p shells. With either they were about 4% too small at O, and 3% too large at H. In four cells of amorphous InGaZnO₄, semicore potentials raised In's by 10%, Ga's by 9% and Zn's by 4%. No value here is corrected for that. In five defects' cells with the usual potentials, a cutoff of 600 eV or four k-points moved an element's in r²SCAN by under 1% on average. No larger cell was tried, and no second code has repeated a film.", "lab_check": "Against seven measured couplings of Zn, Ga and O in crystalline oxides and hydroxides, r²SCAN's median miss was 20%, which misses our bar of 15%, LAK's 20% and HSE06's 18%. r²SCAN's were 20 to 26% too small at three Ga, 43% at the one Zn, and up to 17% too large at three O. With semicore potentials, which we tried afterwards, its median miss was 18%. We found none at In or H, or in a film.", "series": "Quadrupole couplings: single H atoms in oxygen vacancies in amorphous In–Ga–Zn oxide (In:Ga:Zn = 4:1:1)", "cell": {"name": "cell 7, site 164", "atoms_with_no_defect": "In48 Ga12 Zn12 O102", "side_Å": 13.24, "film's_density_g/cm³": 6.37}, "charge": "+1", "hydrogen_is": "H on metal", "metals_about_the_vacant_site_in_the_perfect_film": "In2GaZn", "atoms_within_4_Å_of_the_defect_or_described_below,_by_their_numbers_in_this_cell,_xyz_in_Å": "the vacant site: -0.18 -0.15 0.60; H 173: 0.00 0.00 0.00; Ga 58: 1.17 -1.00 0.70; In 8: 0.90 1.86 -0.25; Zn 60: -0.29 0.57 2.60; O 78: 0.58 -1.20 2.39; O 148: -2.19 0.59 1.69; In 37: -2.45 -1.23 0.52; O 97: 2.49 0.31 0.31; O 89: -1.23 -2.18 -0.88; O 160: 0.83 1.95 2.11; O 92: -1.16 2.65 -0.40; O 147: 1.84 -2.38 -0.30; O 144: 1.15 1.78 -2.35; Ga 50: -2.60 1.92 0.42; O 127: 1.43 -0.94 -2.76; O 103: -2.03 -2.59 2.08; O 153: -3.25 0.62 -0.80; O 111: -1.22 -0.13 -3.19; Ga 55: 0.52 0.49 -3.49; In 28: 3.12 -0.74 -1.58; Zn 69: 0.30 -3.49 -0.75; Ga 49: -1.68 -1.82 -2.62; O 128: -1.33 -0.09 4.12; In 13: -0.80 -2.14 3.78; Zn 64: -2.60 1.03 -2.67", "about_this_form": ["The perfect film here is a lower form of the cell, to which the search for this defect led."], "nuclei": [{"nucleus": "²H of atom 173", "is": "an H on metal", "neighbours_(and_how_many_O_each_metal_has)": "Ga at 1.69 Å (3 O), In at 2.08 Å (5 O); nearest O at 2.53 and 2.65 Å", "C_Q_MHz": {"r²SCAN": 0.042, "LAK": 0.043, "HSE06": 0.043}, "η": {"r²SCAN": 0.67, "LAK": 0.67, "HSE06": 0.65}}, {"nucleus": "¹⁷O of atom 148", "is": "the most changed O within 4 Å", "neighbours_(and_how_many_O_each_metal_has)": "Ga at 1.88 Å (4 O), Ga at 1.98 Å (4 O), Zn at 2.10 Å (4 O), In at 2.18 Å (5 O)", "from_the_defect_Å": 2.41, "in_the_perfect_film": "Ga at 1.86 Å (4 O), Ga at 1.95 Å (4 O), Zn at 2.05 Å (4 O), In at 2.26 Å (6 O)", "moved_from_there_Å": 0.31, "in_the_perfect_film_in_r²SCAN": {"C_Q_MHz": -2.51, "η": 0.38}, "C_Q_MHz": {"r²SCAN": 1.85, "LAK": 1.74, "HSE06": 2.0}, "η": {"r²SCAN": 0.5, "LAK": 0.51, "HSE06": 0.45}}, {"nucleus": "⁷¹Ga of atom 58", "is": "the nearest metal to an H on metal", "neighbours": "O at 1.80, 1.83 and 1.90 Å; H at 1.69 Å; nearest metal Zn at 2.87 Å", "from_the_defect_Å": 1.6, "in_the_perfect_film": "O at 1.82, 1.85, 1.88 and 1.90 Å; nearest metal Zn at 3.02 Å", "moved_from_there_Å": 0.39, "in_the_perfect_film_in_r²SCAN": {"C_Q_MHz": 19.3, "η": 0.56}, "C_Q_MHz": {"r²SCAN": 23.0, "LAK": 23.1, "HSE06": 24.2}, "η": {"r²SCAN": 0.76, "LAK": 0.75, "HSE06": 0.77}}], "other_atoms_within_4_Å": {"columns": "the atom (and its neighbours), its distance from the defect in Å, C_Q in MHz in the perfect film in r²SCAN, the same here in r²SCAN, LAK and HSE06, and η here in r²SCAN", "rows": ["In 8 (5 O and 1 H, was 6 O) 2.08 -145 -160 -157 -166 0.80", "Zn 60 (4 O) 2.12 33.4 -29.5 -29.8 -30.8 0.89", "O 78 (InGaZn, was In2Ga) 2.21 5.70 -4.82 -4.54 -5.06 0.75", "In 37 (5 O, was 6 O) 2.52 -143 -134 -133 -142 0.38", "O 97 (In3Ga) 2.53 2.05 2.11 2.07 2.11 0.56", "O 89 (InGaZn) 2.65 5.51 5.89 5.51 6.09 0.44", "O 160 (In3Zn) 2.77 3.16 3.76 3.50 3.95 0.77", "O 92 (In2Ga) 2.92 5.32 5.23 4.85 5.52 0.06", "O 147 (InGaZn2) 3.02 2.96 3.26 3.10 3.37 0.74", "O 144 (InGaZn) 3.17 5.24 5.21 4.88 5.40 0.64", "Ga 50 (4 O) 3.20 17.7 17.4 17.5 18.1 0.19", "O 127 (InGaZn) 3.25 5.02 5.18 4.85 5.38 0.51", "O 103 (In2Ga) 3.40 5.61 5.67 5.26 5.91 0.15", "O 153 (In2GaZn) 3.40 2.24 1.54 1.47 1.60 0.28", "O 111 (Ga2Zn) 3.42 5.14 5.24 4.84 5.44 0.65", "Ga 55 (4 O) 3.56 12.7 11.7 11.8 12.3 0.60", "In 28 (6 O) 3.57 -172 -162 -161 -172 0.67", "Zn 69 (4 O) 3.58 12.9 -14.4 -14.6 -15.0 0.88", "Ga 49 (4 O) 3.60 -10.2 -9.0 -8.9 -9.3 0.91", "O 128 (In2GaZn) 3.70 -2.27 -1.61 -1.55 -1.71 0.10", "In 13 (6 O) 3.80 -154 160 158 169 0.85", "Zn 64 (4 O) 3.87 -22.4 -20.6 -20.7 -21.3 0.71"]}, "run_times": ["r²SCAN ground state, with core levels and field gradients, in VASP, 2 runs (174 atoms): 642 to 812 s each on 16 vCPUs (AMD EPYC).", "LAK ground state, with core levels and field gradients, in VASP (174 atoms): 870 s on 16 vCPUs (AMD EPYC).", "HSE06 ground state, with core levels and field gradients, in VASP (174 atoms): 3,605 s on 16 vCPUs (AMD EPYC)."]}